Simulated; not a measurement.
{"formula": "Bi2O2(SeO4)", "space_group": "Ccce", "property": "refractive index and optical absorption", "method": {"name": "r²SCAN with spin–orbit coupling, by independent particles, with the shift that would give HSE06's gap without the coupling, and without excitons, local fields or phonons", "program": "dft", "known_error": "In our tests it missed 15 measured gaps of compounds of Tl, Pb or Bi by 0.4 eV on average, mostly too low, and eight refractive indices were 4% too high."}, "notes": ["Each transition is smeared by 0.1 eV, which limits how well an onset is placed.", "The remaining notes are on the crystal's structure and ground state.", "With spin–orbit coupling a gap in r²SCAN is usually too narrow, so it needn't be nearer the real one than the gap without."], "values": {"refractive_index_at_long_wavelengths": 2.27, "electronic_permittivity": 5.14, "refractive_index_at_589_nm": 2.36, "refractive_index_at_589_nm_by_polarisation": {"along a": 2.38, "along b": 2.32, "along c": 2.38}, "birefringence_at_long_wavelengths": 0.055, "birefringence_at_589_nm": 0.067, "abbe_number": 19, "onset_of_direct_absorption_at_1_per_μm_eV": 3.7, "onset_above_band_gap_eV": 0.65, "onset_of_direct_absorption_at_10_per_μm_eV": 4.31, "direct_absorption_at_589_nm_per_μm": 0, "efficiency_of_an_ideal_solar_cell_0.5_μm_thick_by_direct_absorption_percent": 0.8}, "structure": {"origin_choice": 2, "cell": {"a": 5.727, "b": 15.22, "c": 5.746}, "sites": [["Bi", "8f", 0, 0.5788, 0.25], ["Se", "4a", 0, 0.25, 0.25], ["O", "8h", 0.25, 0, 0.0115], ["O", "16i", 0.1569, 0.1803, 0.4063]], "relaxed_in": "r²SCAN", "starting_structure": "a guess, made by putting other elements into another crystal's structure, and relaxing or resizing it with learned potentials"}, "ground_state": {"method": "r²SCAN", "program": "dft", "energy_above_hull_meV_per_atom": 8, "magnetic_order": "none"}, "notes_on_the_results": {"notes": ["Every transition is moved up by 0.79 eV, which without the coupling would make the least direct gap 3.55 eV, as in HSE06. The coupling narrows r²SCAN's least direct gap by 0.49 eV, to 2.28 eV, which the shift makes 3.06 eV. It narrows r²SCAN's band gap by 0.48 eV, and the same change turns the 3.53 eV in HSE06 into 3.05 eV.", "Direct absorption that is under 1 per μm, but can still matter in a thick piece, begins at the least direct gap of 3.06 eV.", "The polarisations' onsets lie close together: their spread, from where one reaches 1 per μm to where all do, is 0.05 eV.", "Up to 10 eV, the mean ε₂, smoothed, has peaks of 7.6 at 5.1 eV and 5.7 at 7.5 eV.", "Sunlight (AM1.5G) offers 1.6 mA/cm² above the band gap of 3.05 eV, of which a film 500 nm thick on a mirror, with no reflection at its front, absorbs 0.3. With only the radiative loss of a perfect absorber with that gap, a film's efficiency would be 0.8%.", "Without the coupling, by the same functional and shift, absorption would reach 1 per μm at 4.08 eV, which is 0.55 eV above its band gap of 3.53 eV; the index at 589 nm would be 2.28; the Abbe number would be 23.9; a film's efficiency would be 0.0%.", "The remaining notes are on the crystal's structure and ground state.", "Without spin–orbit coupling, a wide gap in r²SCAN of an oxide of Bi is typically within about 10% of the measured edge of absorption."]}, "run_times": {"this_property": ["r²SCAN single point, 2 runs (18 atoms): 6 s (36 k-points) and 12 s (160 k-points) on 4 vCPUs (AMD EPYC).", "HSE06 single point with band energies (18 atoms, 36 k-points, bands at 3 k-points): 40 s on 16 vCPUs (AMD EPYC).", "r²SCAN+SOC single point with band energies (18 atoms, 36 k-points, with a search for the band edges): 2.4 min on 16 vCPUs (AMD EPYC).", "r²SCAN+SOC single point with independent-particle optics (18 atoms, 100 k-points, 800-point k-mesh for the optics, 108 empty bands): 14 min on 16 vCPUs (AMD EPYC).", "r²SCAN single point with independent-particle optics (18 atoms, 100 k-points, 800-point k-mesh for the optics, 54 empty bands): 49 s on 16 vCPUs (AMD EPYC).", "r²SCAN single point with independent-particle optics (18 atoms, 72 k-points, 54 empty bands): 2.8 min on 4 vCPUs (AMD EPYC).", "Together these used 4.9 vCPU-hours."]}}